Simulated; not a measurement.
{"material": "amorphous Ge₄₅Sb₁₈Se₃₇", "family": "infrared chalcogenide glasses", "design": {"base": "Ge", "second": "Sb", "second_percent": 18, "third": "Se", "third_percent": 37, "fourth": null, "fourth_percent": 0}, "nominal_atomic_percent": {"Ge": 45.0, "Sb": 18.0, "Se": 37.0}, "method": "A learned potential (a NEP) cooled 6 melts of about 100 atoms (starting temperature 1200 K) at 0.7 K/ps, under 0.3 GPa, and another, PET-MAD, annealed them. r²SCAN+rVV10 then relaxed each glass's atoms and volume at 0 K. The melts were cooled under a load, which was chosen to bring six trial glasses near their measured densities. So fast a quench leaves more disorder than a real glass has, and the composition may really crystallise or unmix. The cells were relaxed in r²SCAN+rVV10 at one k-point, without spin, first by VASP and then more tightly by our DFT code, which moved a cell's atoms by up to 0.07 Å. The density, the neighbours, the spectrum and HSE06's levels are our DFT code's, of the cells as it left them. The moduli, the formation energy and any dielectric constant are VASP's, of the cells as VASP had left them. A cell counts as relaxed if no force is over 0.15 eV/Å. A learned potential proposes how the ions follow a strain or a field, and directions in which it slides are pinned. That can leave one cell's modulus a fifth too high. The moduli are Voigt's averages, an upper bound. Neighbours are counted within 0.4 Å of the sum of their covalent radii but not across four-membered rings, and their means are over the atoms. The mean bond length averages each kind of bond's median. The formation energy is from the elements' crystals and molecules, whose runs had their own cutoff and k-meshes, with no correction. The electrons' responses are plain r²SCAN's. The spectrum is our DFT code's, of independent electrons on a 2×2×2 mesh, with the empty bands raised by HSE06's shift. Tauc's line is fitted where α is 100,000 to 400,000 per cm. The index is at 1550 nm, from that spectrum alone. The index leaves out the defects' absorption, below the Tauc gap or under 0.25 eV in r²SCAN. A nearly gapless cell's index can be a fifth from the others'. In plain r²SCAN the mean gap of the cells is 0.44 eV at Γ, but 0.15 eV on the spectrum's mesh, so a gap at Γ can overstate a cell's band gap.", "check_against_measurements": {"summary": "Against measurements on chalcogenide films and glasses, this method's mean error, and its root-mean-square error in a change, were: density 3% low and 4% (32 cases, and 1 with no value); Young's modulus 14% low and 20% (32 cases); index 7% high and 11% (18 cases); dielectric constant κ 4% high and 24% (8 cases, and 2 with no value); Tauc gap 22% low and 29% (27 cases). Over amorphous materials of all sorts, they were 1% high and 2% for 50 bond lengths, and 1% high and 13% for 53 coordination numbers. Between like materials the Tauc gap did no better than predicting no change. There were too few cases to judge dielectric constant κ. No formation energy or thermal conductivity was compared. The check didn't have our DFT code's relaxation, spectra and levels, so the errors with those are untested.", "properties": {"density": {"bar": "met", "least_change_taken_as_resolved": "10%"}, "Young's modulus": {"bar": "missed, with an error in a change of 20%, against a bar of 13% and 44% for predicting no change", "least_change_taken_as_resolved": "22%"}, "refractive index": {"bar": "missed, with an error in a change of 11%, against a bar of 3.5% and 22% for predicting no change", "least_change_taken_as_resolved": "13%"}, "mean bond length": {"bar": "missed, with an error in a change of 2.7% among films, against a bar of 2% and 22% for predicting no change", "least_change_taken_as_resolved": "4%"}, "mean coordination number": {"bar": "missed, with an error in a change of 13% (15% among films), against a bar of 10% and 69% for predicting no change", "least_change_taken_as_resolved": "17%"}}, "failed": {"Tauc gap, between like materials": "an error in a change of 29%, against a bar of 9% and 24% for predicting no change"}}, "density_g_per_cm3": {"mean": 5.148, "standard_error": 0.031, "cells": 6}, "youngs_modulus_gpa": null, "refractive_index": {"mean": 4.232, "standard_error": 0.066, "cells": 6}, "tauc_gap_ev": {"mean": 0.482, "standard_error": 0.051, "cells": 6}, "mean_coordination": {"mean": 3.133, "standard_error": 0.017, "cells": 6}, "mean_bond_length_angstrom": {"mean": 2.542, "standard_error": 0.005, "cells": 6}, "formation_energy_ev_per_atom": {"mean": -0.04, "standard_error": 0.001, "cells": 6}, "reuss_lower_bound_on_youngs_modulus_gpa": null, "neighbours": {"Ge": {"Ge": {"number": 1.607, "median_distance_angstrom": 2.506}, "Sb": {"number": 0.659, "median_distance_angstrom": 2.702}, "Se": {"number": 1.581, "median_distance_angstrom": 2.435}}, "Sb": {"Ge": {"number": 1.648, "median_distance_angstrom": 2.702}, "Sb": {"number": 0.907, "median_distance_angstrom": 2.91}, "Se": {"number": 0.639, "median_distance_angstrom": 2.634}}, "Se": {"Ge": {"number": 1.923, "median_distance_angstrom": 2.435}, "Sb": {"number": 0.311, "median_distance_angstrom": 2.634}}}, "spectrum": {"note": "Near and below the gap it includes the defect states that so fast a quench leaves. There one cell's transition can dominate, and so coarse a mesh can exaggerate it. Points that those lowest transitions dominate are left out.", "photon_energy_ev": [1.0, 1.5, 2.0, 2.5, 3.0, 3.5], "epsilon_2": [6.76, 8.844, 11.135, 12.751, 13.8, 14.194]}, "each_cells_hse06_gap_between_levels_at_gamma_ev": [0.508, 0.617, 0.742, 0.481, 0.558, 0.8], "hse06_shift_of_the_spectrum_ev": 0.272, "each_cells_refractive_index": [4.169, 4.03, 4.497, 4.313, 4.254, 4.204], "notes_on_the_results": {"why_null": "Values of youngs_modulus_gpa and reuss_lower_bound_on_youngs_modulus_gpa that aren't known to be sound are left out.", "remarks": ["Cell 1 gave no response to a field. As VASP had left it, its gap in r²SCAN is under 0.25 eV, which is too narrow for a finite field.", "Cell 2 gave no response to a field. As VASP had left it, its ε∞ was very uneven or far too large, as a level in the gap can make it, and is left out.", "Cell 3 gave no response to a field. As VASP had left it, its ε∞ was very uneven or far too large, as a level in the gap can make it, and is left out.", "Cell 4 gave no response to a field. As VASP had left it, its gap in r²SCAN is under 0.25 eV on the spectrum's finer mesh, which is too narrow for a finite field, and its response is left out.", "HSE06's highest filled and lowest empty levels at Γ may be a defect's.", "HSE06's shift is how much further apart it puts the six levels on each side of the gap, on average, than r²SCAN does.", "Tauc's line is fitted to the cells' mean r²SCAN spectrum of independent electrons, raised by HSE06's shift, where α is 100,000 to 400,000 cm⁻¹.", "The cells that have a spectrum have a mean density of 5.148 g/cm³.", "These cells' mean spectrum absorbs at the index's wavelength (α is about 70,000 cm⁻¹), so that figure is the real part."]}, "run_times": ["melt and quench on a learned NEP in LAMMPS, and an anneal on PET-MAD-S 1.6, 6 runs (100 atoms): 1,100 to 1,504 s each on 4 vCPUs (AMD EPYC).", "r²SCAN+rVV10 relaxation in our DFT code, 6 runs (100 atoms): 49 to 103 s each on 8 vCPUs (AMD EPYC).", "r²SCAN optical spectrum and HSE06 levels in our DFT code, 6 runs (100 atoms): 101 to 241 s each on 16 vCPUs (AMD EPYC)."]}